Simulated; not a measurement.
{"title": "Diffusion of Rh through Ru, by vacancies", "series": ["Guests in Ru, on the host's site", "Rh in elemental metals, on the host's site"], "method": "Plane-wave PAW DFT in our DFT code, in a neutral periodic cell of the ideal crystal, of fixed size, at 0 K, with no zero-point energy or spin–orbit coupling. The learned potential PET-OMat-S 1.0 proposed starting structures, and gives none of the values. r²SCAN relaxed them with quicker settings: a 3×3×2 k-mesh, a smearing of 0.2 eV, coarser grids, larger cores for a host's late metals, and plane waves that fade out around 390 eV. r²SCAN's energies are single points at those structures, on a 6×6×5 mesh (interpolated from a coarser one) with that cutoff at 450 eV and a search for lower electronic and magnetic states, and are extrapolated from a smearing of 0.1 eV to none. PBEsol, RPBE and optB86b-vdW gave single points on the coarse mesh, with spin only where r²SCAN has moments and with those structures stretched to each one's own lattice, and take r²SCAN's correction for the mesh.", "search": "The potential found 8 forms and tried 35 paths between them. r²SCAN then made 9 relaxations, screened the saddles that could matter by single points, and made 14 climbing-image elastic bands, from bent starts. No saddle's vibrations were calculated. The search allows one vacancy, within 4.8 Å of the guest, and at most one host atom on a wrong site, so it leaves out clusters of vacancies. This is diffusion through the perfect lattice, while in a real film grain boundaries are often much faster.", "definitions": "The migration barrier is the highest saddle of the lowest path found on which the guest can travel without end, over the defect's lowest form. The pair has to travel as a whole, so the vacancy must also get round the guest, or leave it and come back. A binding energy is positive where the two attract. The activation energies are the highest saddle over the lone guest on its site, with and without the cost of making the vacancy, and hold at low temperature while few guests are paired. But where a vacancy costs less than the binding energy, most guests on these sites are paired in equilibrium, so the one with equilibrium vacancies counts from the pair, and equals the migration barrier. Clusters aren't allowed for. A guest that prefers another sort of site has to pay that difference too. A removed host atom joins the host. A relaxation volume is by how much the defect would swell the crystal at a fixed shape (which the bulk modulus also assumes), and directions are on the conventional cell's three axes.", "known_errors": "Against measurements, the main method's activation energies were 7% off on average (0.23 eV, and at worst 32% too low, for Pt in Pt) for self-diffusion in 9 metals, and 6% off on average (0.22 eV, and at worst 17% too high, for Al in Zr) for 14 solutes in Ni, W, Ti and Zr. Differences between guests in one host were off by 0.28 eV, which is 74% of their mean size, and 10 of the 11 over 0.3 eV had the right sign. That misses our mark for the differences. The barrier wasn't checked apart from the other terms. In tests, a final mesh 1.6 times as dense moved 9 barriers by 0.01 eV on average (0.4% of their size, and 0.03 eV at most), and 21 vacancies' formation energies by 0.03 eV on average (1.4% of their size, and 0.13 eV at most). Cells of twice the size moved 14 barriers by 0.09 eV on average (3.0% of their size, and 0.39 eV at most), and 12 vacancies' formation energies by 0.07 eV on average (2.3% of their size, and 0.29 eV at most). VASP in our DFT code's place moved 7 barriers by 0.01 eV on average (0.3% of their size, and 0.02 eV at most), and 4 vacancies' formation energies by 0.01 eV on average (0.3% of their size, and 0.02 eV at most). The search can miss a lower path or form. Of 53 routes that a test searched again, twice as hard and with other potentials, 4 ended with a saddle or a resting form over 0.1 eV lower, and 2 with one that much higher, by up to 23% of the barrier. Binding energies are less sure in proportion. The denser mesh moved 7 of them by 0.03 eV on average (9% of their size, and 0.06 eV at most), and the larger cells moved 10 by 0.04 eV (10%, and 0.14 eV at most).", "host": {"name": "Ru", "structure": "hexagonal close-packed", "space_group": "P6_3/mmc (194)", "r²SCAN lattice constants, Å": [2.704, 2.704, 4.263], "r²SCAN bulk modulus, GPa": 338, "supercell": "96 sites, at least 10.82 Å from their images"}, "values": {"migration barrier, eV": {"r²SCAN": 2.35, "PBEsol": 2.42, "RPBE": 2.15, "optB86b-vdW": 2.3}, "vacancy's formation energy, eV": {"r²SCAN": 2.82, "PBEsol": 3.04, "RPBE": 2.65, "optB86b-vdW": 2.93}, "activation energy with equilibrium vacancies, eV": {"r²SCAN": 5.04, "PBEsol": 5.34, "RPBE": 4.69, "optB86b-vdW": 5.12}, "binding energy of the lowest pair, eV": {"r²SCAN": 0.12, "PBEsol": 0.12, "RPBE": 0.11, "optB86b-vdW": 0.11}, "activation energy at a fixed concentration of vacancies, eV": {"r²SCAN": 2.22, "PBEsol": 2.3, "RPBE": 2.04, "optB86b-vdW": 2.19}, "r²SCAN binding energy of a pair 4.65 Å apart, partly with the quicker settings, eV": 0.01, "the path's highest hop that moves the guest": {"in which": "the guest moves 2.67 Å", "its top over the lowest pair, eV": {"r²SCAN": 2.21, "PBEsol": 2.3, "RPBE": 2.03, "optB86b-vdW": 2.18}}, "directions": "That barrier is for travel within the (0 0 1) plane or any equivalent. A vacancy that goes further than 4.8 Å from the guest wasn't tried, and might open more directions at that barrier.", "migration barrier in all three dimensions (an upper bound), eV": {"r²SCAN": 2.36, "PBEsol": 2.45, "RPBE": 2.17, "optB86b-vdW": 2.31}, "agreement": "r²SCAN, PBEsol, RPBE and optB86b-vdW put the migration barrier from 2.15 to 2.42 eV, a spread of 11% of r²SCAN's value."}, "rates": {"about": "Each is log₁₀ of a rate in s⁻¹, as ν exp(−E/kT) with that functional's energy. ν is 4.1 THz, the frequency in a sine-shaped well of the limiting hop's r²SCAN height, length and mass. That leaves out the entropy and the number of equivalent hops, which can add two or more decades, and an error of 0.1 eV is 0.75 decades at 400 °C.", "one pair's passages over the highest saddle": {"100 °C": {"r²SCAN": -19.1, "PBEsol": -20.1, "RPBE": -16.5, "optB86b-vdW": -18.5}, "400 °C": {"r²SCAN": -5.0, "PBEsol": -5.5, "RPBE": -3.5, "optB86b-vdW": -4.6}, "800 °C": {"r²SCAN": 1.6, "PBEsol": 1.2, "RPBE": 2.5, "optB86b-vdW": 1.8}}, "one guest atom's, with equilibrium vacancies": {"100 °C": {"r²SCAN": -55.5, "PBEsol": -59.5, "RPBE": -50.7, "optB86b-vdW": -56.6}, "400 °C": {"r²SCAN": -25.1, "PBEsol": -27.4, "RPBE": -22.5, "optB86b-vdW": -25.8}, "800 °C": {"r²SCAN": -11.1, "PBEsol": -12.5, "RPBE": -9.4, "optB86b-vdW": -11.5}}}, "the lowest form, in r²SCAN": {"form": "The guest is on a site of Ru, 0.02 Å from its centre. Empty site: Ru (2.7 Å from the guest).", "guest's nearest atoms' distances, Å": {"Ru": [2.64, 2.64, 2.64, 2.65, 2.66, 2.66, 2.69, 2.7, 2.72, 2.72, 2.74]}, "guest's Bader charge, e": -0.23, "guest's Bader volume, Å³": 14.8, "guest's moment, μB": 0.0, "relaxation volume, Å³": -4.0, "atoms around the guest (x y z from it, Å)": "Ru -0.01 1.56 -2.13; Ru -0.01 1.56 2.13; Ru 1.37 -0.76 2.13; Ru 1.37 -0.76 -2.13; Ru -1.37 -0.78 2.14; Ru -1.37 -0.78 -2.14; Ru 1.34 -2.33 0.00; Ru 1.34 2.34 0.00; Ru -1.38 -2.34 0.00; Ru -1.37 2.35 0.00; Ru -2.74 0.00 0.00"}, "the highest saddle, in r²SCAN": {"on a hop in which": "an atom of Ru moves 2.68 Å", "that atom's nearest atoms' distances, Å": {"Ru": [2.39, 2.43, 2.43, 2.55, 2.81, 2.81, 2.82, 2.82]}, "guest's nearest atoms' distances, Å": {"Ru": [2.64, 2.64, 2.66, 2.66, 2.67, 2.67, 2.69, 2.7, 2.7, 2.72, 2.73]}, "guest's Bader charge, e": -0.23, "guest's Bader volume, Å³": 14.7, "guest's moment, μB": 0.0, "relaxation volume, Å³": -1.2, "atoms around the guest (x y z from it, Å)": "Ru 1.35 -0.77 2.13; Ru 1.35 -0.77 -2.13; Ru -0.04 1.57 -2.14; Ru -0.04 1.57 2.14; Ru -1.38 -0.77 2.15; Ru -1.38 -0.77 -2.15; Ru -2.69 0.00 0.00; Ru 1.28 2.38 0.00; Ru 1.31 -2.36 0.00; Ru -1.39 -2.34 0.00; Ru -1.40 2.35 0.00"}, "path": {"about": "Energies here are r²SCAN's with the quicker settings, over form A, which is the lowest with the final ones. These hops can be repeated without end, and each round advances the guest by 2.34 Å along [1 -1 0] on average.", "forms": {"A": {"energy, eV": 0.0, "form": "The guest is on a site of Ru, 0.02 Å from its centre. Empty site: Ru (2.7 Å from the guest)."}, "B": {"energy, eV": 0.11, "form": "The guest is on a site of Ru, 0.0 Å from its centre. Empty site: Ru (4.7 Å from the guest)."}}, "hops": [{"from": "A", "to": "B", "in which": "an atom of Ru moves 2.68 Å", "top, eV": 2.48}, {"from": "B", "to": "A", "in which": "an atom of Ru moves 2.68 Å", "top, eV": 2.48}, {"from": "A", "to": "A", "in which": "an atom of Ru moves 2.69 Å", "top, eV": 2.41}, {"from": "A", "to": "A", "in which": "the guest moves 2.67 Å", "top, eV": 2.31}]}, "run_times": ["r²SCAN relaxation of the perfect supercell, in our DFT code (96 atoms): 94 s on 16 vCPUs (AMD EPYC).", "r²SCAN single points at the full cutoff, on the fine mesh with a search for lower electronic states, and on the coarse mesh, in our DFT code, 12 runs (95 to 96 atoms): 824 to 2,676 s each on 16 vCPUs (AMD EPYC, Intel Xeon).", "single points in PBEsol, RPBE, optB86b-vdW, in our DFT code, 4 runs (95 to 96 atoms): 179 to 4,003 s each on 8 vCPUs (AMD EPYC, AMD EPYC 9755, Intel Xeon).", "relaxations of a reference crystal or molecule in each functional, in our DFT code, 4 runs (1 to 2 atoms): 6 to 13 s each on 8 vCPUs (AMD EPYC).", "a search for forms and paths with the learned potential PET-OMat-S 1.0, which only proposes structures (95 atoms): 214 s on 8 vCPUs (AMD EPYC).", "a stretch of the search for the lowest path, which is many r²SCAN relaxations and elastic bands, in our DFT code, 3 runs (95 atoms): 1,804 to 4,608 s each on 16 vCPUs (AMD EPYC, Intel Xeon).", "a search for single sites' forms with the learned potential PET-OMat-S 1.0, which only proposes structures, 2 runs (95 to 96 atoms): 58 to 113 s each on 4 vCPUs (AMD EPYC).", "r²SCAN relaxations of one site, in our DFT code, 2 runs (95 to 96 atoms): 80 to 179 s each on 8 vCPUs (AMD EPYC)."]}